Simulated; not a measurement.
{"property": "adsorption energy", "adsorbate": "SiMe3(NC4H8)", "adsorbate_name": "trimethyl(pyrrolidino)silane", "adsorbate_formula": "C7H17NSi", "surface": "bare β-Mo₂N(001)", "series": ["Adsorption of trimethylsilyl compounds, Me3SiX, on bare β-Mo₂N(001), changing the group X"], "definition": "The energy of the slab with one adsorbate, less those of the relaxed clean slab and the free adsorbate, so that a negative one means binding. It has no zero-point, thermal or spin–orbit term.", "method": "Plane-wave PAW DFT, with a dipole correction and Gaussian smearing of 0.2 eV, extrapolated to none. r²SCAN+rVV10 relaxed the slabs at a cutoff of 570 eV with a shifted 2×2 mesh, and their energies are single points with a Γ-centred 3×3 mesh. rev-vdW-DF2 and vdW-DF2 each relaxed the lowest structure and its references again, with no search of its own (so a looser form may be lower in it) and with the slab scaled to its own lattice, at 510 eV (570 for vdW-DF2). The free adsorbate is in a box, at Γ with 0.01 eV of smearing, relaxed from a conformer that the learned potential OrbMol chose. The DFT code's cutoffs are the middle of a smooth edge, and its single points have its search for lower electronic states. The slab's runs have no spin, though r²SCAN+rVV10 would lower the clean one's free energy at this smearing by 0.04 eV by making it magnetic, which is probably an artefact.", "slab": "The slab was cut from the bulk crystal, with 4 atomic layers. The lowest 2 are held at the bulk's places. The best arrangements from annealing with the learned potential PET-MAD-S were at most 0.01 eV lower in DFT. Its cell has 64 Mo and 32 N, and one adsorbate on one side, which is 0.69 per nm².", "search": "The learned potential PET-MAD with D3 and another learned potential proposed poses from 240 starts and 48 further moves. DFT took a few steps in 10 trials, and went on to relax 5. The search was for the whole molecule, and didn't look for its reactions, whose products may lie much lower. Starts were put in contact, so a barrier may lie between the gas and a structure here.", "known_errors": "Against 5 measured energies of small molecules on RuO₂, IrO₂ and TiN, r²SCAN+rVV10 failed our check. It missed them by 0.47 eV on average (41% of their mean), mostly binding too strongly. The other methods' errors in the energies were 31% in rev-vdW-DF2, 17% in vdW-DF2 and 36% in RPBE. None of those adsorbates had Si. Against the RPA on its own structures, on Cu, Ru, Mo and TiN, r²SCAN+rVV10 bound molecules more strongly by 0.42 eV on average (44%, in 38 cases), and atoms and radicals by 0.45 eV (12%, in 17). rev-vdW-DF2 did so by 21% and 13%. In 70 random cases, two searches that were at least as thorough as this one differed by over 0.05 eV in five (by up to 1.2 eV, or about 50%), and in a sixth only one of them found a minimum with the molecule whole. So a lower structure is missed in a few per cent or more. In 25 cases, 1.3 to 2 times the area moved the energy by 0.02 eV on average (1%), and 0.19 at most. On ten metallic faces two more held layers moved CO's and O's energies by 0.06 eV on average (2%), and by 0.13 at most.", "notes": ["The energies here count from a higher, metastable form.", "Relaxed again without the slab, the molecule ended 0.01 eV below its first form in r²SCAN+rVV10, and the energies count from that lower one, which needn't be the lower in the other functionals."], "adsorption_energy_eV": {"r²SCAN+rVV10": -1.64, "rev-vdW-DF2": -1.39, "vdW-DF2": -0.94}, "agreement": "The 3 functionals agree on the sign. They span 0.70 eV, or 43% of r²SCAN+rVV10's value.", "log10_of_the_desorption_rate_per_s": {"about": "Only an estimate, which takes the binding energy for the barrier. Its prefactor of 1e16 per second is assumed, and could be off by two or three powers of ten. Each 0.1 eV of error in the energy is about another, and r²SCAN+rVV10 mostly binds too strongly, so the true rate is probably higher, and may lie outside the range. A reaction may come first.", "150 °C": {"r²SCAN+rVV10": -4, "range_over_the_functionals": [-4, 5]}, "300 °C": {"r²SCAN+rVV10": 2, "range_over_the_functionals": [2, 8]}}, "in_r²SCAN+rVV10": {"geometry": {"about": "A bond here is a distance within 0.4 Å of the sum of two covalent radii, or 0.3 Å with H.", "binding": "Its N is bonded to 1 Mo of the surface.", "bonds_to_the_surface": {"adsorbate N (which had bonds to 2 C and 1 Si) to surface Mo (which had 3 N among its neighbours)": {"ang": [2.45], "bond_index_ICOBI": [0.3]}}, "height_of_its_lowest_N_over_the_outermost_Mo_and_N_ang": 2.34, "its_most_changed_bonds_free_and_adsorbed_ang": {"Si–N": [[1.724, 1.803]], "C–N": [[1.464, 1.513], [1.47, 1.498]], "C–H": [[1.093, 1.105], [1.092, 1.102], [1.098, 1.107], [1.103, 1.096]]}, "angles_free_and_adsorbed_deg": {"at its bonded N": [[110.1, 122.1, 123.7], [105.4, 109.6, 110.5]]}, "largest_move_in_the_slab_but_for_H_ang": {"Mo": 0.09}, "shortest_distance_to_its_periodic_images_ang": 5.89}, "parts_of_the_energy_eV": {"straining_the_slab": 0.16, "straining_the_adsorbate": 0.39, "between_its_periodic_images_without_the_slab": 0.0, "joining_the_two_in_those_shapes": -2.19}, "rVV10's_term_within_the_whole_eV": -0.86, "bader_charges_e": {"net_on_the_adsorbate's_atoms": -0.08, "at_its_closest_bonds_before_and_after": {"adsorbate N (which had bonds to 2 C and 1 Si)": [-1.51, -1.43], "surface Mo (which had 3 N among its neighbours)": [0.94, 1.02]}}, "dipole_of_the_free_adsorbate_debye": 0.63, "work_function_clean_and_covered_eV": [3.79, 2.8], "d_band_centre_of_the_clean_site_from_the_fermi_level_eV": {"Mo": -0.35}, "other_relaxed_structures": [{"binding": "Its N is bonded to 1 Mo of the surface.", "closest_bonds": ["adsorbate N (which had bonds to 2 C and 1 Si) to surface Mo (which had 3 N among its neighbours), 2.45 Å"], "energy_from_the_same_zero_eV": -1.59}, {"binding": "Its H is near enough to the surface's Mo for a long or partial bond.", "closest_bonds": ["adsorbate H (which had bonds to 1 C) to surface Mo (which had 2 N among its neighbours), 2.16 Å"], "energy_from_the_same_zero_eV": -1.27}], "structure": {"about": "In Å, from the slab's nearest atom, with z along the outward normal.", "cell_ang": [[12.014, 0.0, 0.0], [0.0, 12.014, 0.0], [0.0, 0.0, 30.0]], "adsorbate": ["Si -0.87 3.79 3.41", "C -0.36 5.55 3.03", "H -1.16 6.11 2.53", "H -0.10 6.10 3.94", "H 0.55 5.58 2.40", "C -2.62 3.34 2.91", "H -2.66 2.43 2.29", "H -3.24 3.11 3.79", "H -3.12 4.17 2.39", "C -0.79 3.55 5.27", "H -1.47 4.28 5.73", "H -1.13 2.56 5.57", "H 0.20 3.72 5.69", "C 2.28 1.67 3.59", "C 1.05 0.90 4.07", "C 0.03 1.26 2.99", "N 0.29 2.68 2.60", "C 1.70 2.98 3.07", "H 3.03 1.83 4.36", "H 2.75 1.13 2.76", "H 1.21 -0.18 4.12", "H 0.73 1.25 5.05", "H 0.24 0.60 2.13", "H -1.01 1.10 3.27", "H 1.68 3.73 3.87", "H 2.29 3.43 2.26"], "nearest_atoms_of_the_slab": ["Mo 0.00 0.00 0.00", "Mo -3.00 3.03 0.04", "N 1.52 4.54 0.34", "Mo 3.03 3.03 0.00", "N -1.51 1.49 0.35", "Mo 0.04 2.97 0.18", "Mo 0.00 6.03 0.04", "N -4.52 4.54 0.39", "N -1.51 7.54 0.41", "Mo 3.00 0.02 0.11", "N 4.51 1.52 0.42", "Mo -3.02 6.05 0.10", "N 1.51 -1.49 0.42", "Mo -3.03 -0.03 0.11", "Mo 3.06 6.06 0.11", "Mo -6.02 3.03 0.11"]}}, "as_the_other_functionals_relaxed_it": {"rev-vdW-DF2": {"lattice_longer_by_percent": 0.3, "bond_from_its_N_to_Mo_ang": 2.45}, "vdW-DF2": {"lattice_longer_by_percent": 2.9, "binding": "Its N is near enough to the surface's Mo for a long or partial bond.", "distance_from_its_N_to_Mo_ang": 2.77}}, "orbital_levels_from_the_vacuum_eV": {"about": "An empty level within 1.2 eV of the vacuum is left out.", "r²SCAN+rVV10": {"free_adsorbate": {"highest_filled": -4.74}}}, "runs_below": "They are those on the slab with its adsorbate, and any that ran out of memory. The references' had like inputs, and are left out with their warnings. The first steps were stopped after six on purpose, which the DFT code can call a failure.", "run_times": ["run in the DFT code that needed more memory, 2 runs: 42 to 47 s each on 8 vCPUs (AMD EPYC).", "relaxations with a learned potential, and not DFT (122 atoms): 51 s on one shared H100.", "search for poses with the learned potential PET-MAD-S 1.6.0 and D3 (122 atoms): 1,254 s on 16 vCPUs (Intel Xeon).", "r²SCAN+rVV10 first steps from several poses in the DFT code, 3 runs (122 atoms): 763 to 2,128 s each on 8 vCPUs (AMD EPYC, Intel Xeon).", "r²SCAN+rVV10 relaxation, 5 runs (122 atoms): 835 to 1,713 s each on 8 vCPUs (AMD EPYC, Intel Xeon).", "r²SCAN+rVV10 single point, 4 runs (122 atoms): 353 to 1,901 s each on 16 vCPUs (AMD EPYC, Intel Xeon).", "rev-vdW-DF2 relaxation (122 atoms): 496 s on 8 vCPUs (AMD EPYC).", "rev-vdW-DF2 single point (122 atoms): 194 s on 16 vCPUs (Intel Xeon).", "vdW-DF2 relaxation (122 atoms): 2,326 s on 8 vCPUs (AMD EPYC).", "vdW-DF2 single point (122 atoms): 125 s on 16 vCPUs (AMD EPYC)."]}